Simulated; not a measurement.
{"formula": "NdScO3", "space_group": "Pnma", "property": "the band gap in LAK, TASK, mTASK or HLE17, semilocal stand-ins for a hybrid", "method": {"name": "a meta-GGA made for gaps, starting from the crystal as relaxed in r²SCAN", "program": "VASP 6.6.1", "settings": {"functional": "mTASK"}, "run_in": "mTASK", "in_general": "Each meta-GGA is self-consistent on the ground state's structure and magnetic order, without spin–orbit coupling. In our tests against measured gaps, mean errors for s–p semiconductors and wide-gap insulators were: TASK +0.1 and −0.5 eV, mTASK +0.4 and +0.5, LAK −0.2 and −2.4, HLE17 −0.3 and −1.7, and r²SCAN −0.6 and −2.5. All were low for oxides with empty d shells, and TASK averaged −0.7 in oxides and fluorides. VASP gives the levels, and our own scripts find the band edges. Any check in GPAW calls Libxc through a wrapper of our own for LAK and HLE17, and makes some of its PAW files afresh.", "caveats": ["Our PAW files hold the 4f electrons of Nd in the core, as those of a trivalent ion, so its 4f moments and levels are left out unless a method treats that shell by name."]}, "structure": {"cell": {"a": 5.8, "b": 8.02, "c": 5.579}, "sites": [["Nd", "4c", 0.0562, 0.25, 0.4844], ["Sc", "4a", 0, 0, 0], ["O", "4c", 0.4602, 0.25, 0.6081], ["O", "8d", 0.2002, 0.5572, 0.6991]], "relaxed_in": "r²SCAN", "starting_structure": "a measured one from the Crystallography Open Database"}, "values": {"band_gap_in_mTASK_in_eV": 5.93, "excess_of_the_least_direct_gap_over_the_band_gap_in_mTASK_in_eV": 0}, "notes_on_the_results": {"notes": ["Band gap in mTASK, by VASP, on the structure that r²SCAN gave: 5.93 eV, direct, at Γ.", "Band gap in r²SCAN itself, by our DFT code in the ground state: 4.92 eV, direct, at Γ."]}, "run_times": {"this_calculation": ["VASP, mTASK ground state and band-edge search (20 atoms, 36 k-points): 14 min on 16 vCPUs (AMD EPYC)."]}}